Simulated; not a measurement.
{"formula": "Ba3BiRu2O9", "space_group": "C2/c", "property": "band gap and magnetic moments under pressure", "method": {"name": "r²SCAN, from cells of slightly less and more volume with the shape and atoms relaxed, at 0 K", "program": "dft", "known_error": "In our tests of r²SCAN on nine mostly stiff crystals without moments, the gap's dE/d ln V was on average 1.0 eV from the measured one and its dE/dP 7 meV per GPa, though a soft crystal's error per GPa can be many times that, and those tests say nothing of a magnet's slopes."}, "notes": ["The slopes leave out spin–orbit coupling, which can change them.", "The remaining notes are on the crystal's structure and ground state.", "The magnetic orders were compared without spin–orbit coupling, which is strong on Ru, and can change which is lowest.", "r²SCAN can choose the wrong magnetic order, or give one to a crystal that really has none."], "caution": "Some of these results are doubtful; see the notes after them.", "structure": {"cell": {"a": 5.962, "b": 10.307, "c": 14.76, "beta": 90.95}, "sites": [["Ba", "4e", 0, 0.002, 0.25], ["Ba", "8f", 0.0045, 0.334, 0.6016], ["Bi", "4a", 0, 0, 0], ["Ru", "8f", 0.0106, 0.3332, 0.1635], ["O", "4e", 0, 0.4891, 0.25], ["O", "8f", 0.0276, 0.1742, 0.0945], ["O", "8f", 0.2079, 0.4101, 0.4188], ["O", "8f", 0.2323, 0.2569, 0.2572], ["O", "8f", 0.2393, 0.0903, 0.8993]], "relaxed_in": "r²SCAN", "starting_structure": "a measured one from the Crystallography Open Database"}, "values": {"gap_slope_with_pressure_meV_per_GPa": null, "gap_slope_with_log_volume_eV": null, "least_direct_gap_slope_with_log_volume_eV": null, "log_moment_slope_with_log_volume": 0.08, "hydrostatic_bulk_modulus_GPa": 120}, "ground_state": {"method": "r²SCAN", "program": "dft", "energy_above_hull_meV_per_atom": 6, "band_gap_eV": 0.83, "band_gap_with_spin_orbit_eV": 0.8, "magnetic_order": "antiferromagnetic"}, "notes_on_the_results": {"notes": ["With 2% less and more volume (steps of 0.02 in ln V), and the shape and atoms relaxed, in the same magnetic order, the pressure changes by +2.52 and −2.30 GPa, which is a bulk modulus of 120 GPa. Each 1% of volume changes a by 0.33%, b by 0.34% and c by 0.33%, and the angles too.", "The r²SCAN gap changes by −13 meV when squeezed and by −29 meV when stretched. Those make no single slope. The squeezed side alone gives a dE/d ln V of 0.67 eV and the stretched side −1.43, and neither counts as a result.", "The least direct gap changes by −11 meV when squeezed and by −13 meV when stretched. Those make no single slope. The squeezed side alone gives a dE/d ln V of 0.56 eV and the stretched side −0.63, and neither counts as a result.", "The integral of the spin density's size, which is 0.34 μB per atom, changes by −0.17% when squeezed and by +0.15% when stretched, so d ln m/d ln V is 0.08.", "Its elastic constants didn't settle whether the structure is mechanically stable, and these results are for it with its symmetry kept.", "The remaining notes are on the crystal's structure and ground state.", "The ground state's band edges weren't searched for again with spin–orbit coupling, so its gap with that may be too wide.", "Without a U, the gap in r²SCAN of a compound with moments on an open d shell can be several times too narrow."]}, "run_times": {"this_property": ["r²SCAN relaxation in a fixed cell, 7 runs (30 atoms, 96 k-points, spin-polarised): from 1.8 min (3 steps) to 4.4 min (4 steps) on 16 vCPUs (AMD EPYC), summing to 22 min.", "r²SCAN single point with band energies, 3 runs (30 atoms, 96 k-points, spin-polarised): from 81 s (bands at 39 k-points) to 99 s (bands at 40 k-points) on 16 vCPUs (AMD EPYC), summing to 4.4 min.", "Together these used 7.0 vCPU-hours."]}}